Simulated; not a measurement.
{"formula": "LaAcH6", "space_group": "R-3m", "property": "refractive index and optical absorption", "method": {"name": "r²SCAN by independent particles, moved to HSE06's gap, without excitons, local fields, phonons or spin–orbit coupling", "program": "dft", "known_error": "In our tests on 54 crystals with direct gaps over 1.2 eV, it missed the refractive index measured below the gap by 3% on average, while Abbe numbers were about a quarter too high, and absorption near the edge was often only half the measured."}, "notes": ["r²SCAN misplaces the f levels of La, so the transitions from or to them are unreliable."], "caution": "Some of these results are doubtful; see the notes after them.", "values": {"refractive_index_at_long_wavelengths": 2.75, "electronic_permittivity": 7.56, "refractive_index_at_589_nm": 3.06, "refractive_index_at_589_nm_by_polarisation": {"across c": 3.05, "along c": 3.09}, "birefringence_at_long_wavelengths": 0.0, "birefringence_at_589_nm": 0.031, "abbe_number": null, "onset_of_direct_absorption_at_1_per_μm_eV": 1.3, "onset_above_band_gap_eV": 0.61, "onset_of_direct_absorption_at_10_per_μm_eV": 2.46, "direct_absorption_at_589_nm_per_μm": 6.7, "efficiency_of_an_ideal_solar_cell_0.5_μm_thick_by_direct_absorption_percent": 14.2}, "structure": {"cell": {"a": 4.028, "c": 19.736}, "sites": [["La", "3a", 0, 0, 0], ["Ac", "3b", 0, 0, 0.5], ["H", "6c", 0, 0, 0.1219], ["H", "6c", 0, 0, 0.2497], ["H", "6c", 0, 0, 0.3721]], "relaxed_in": "r²SCAN", "starting_structure": "a calculated one from the Alexandria database"}, "ground_state": {"method": "r²SCAN", "program": "dft", "energy_above_hull_meV_per_atom": 10, "magnetic_order": "none"}, "notes_on_the_results": {"notes": ["Every transition is moved up by 0.15 eV, which makes the least direct gap 0.68 eV, as in HSE06. That is also its band gap.", "The transition across r²SCAN's least direct gap, at Γ, is forbidden or nearly so: its Kane energy 2|p|²/m is under 0.01 eV. The first transition at that point whose mean Kane energy is 1 eV or more lies 0.99 eV higher.", "Direct absorption that is under 1 per μm, but can still matter in a thick piece, begins at the least direct gap of 0.68 eV.", "The polarisations' onsets lie close together: their spread, from where one reaches 1 per μm to where all do, is 0.03 eV.", "Up to 8 eV, the mean ε₂, smoothed by 0.1 eV, has peaks of 8.5 at 3.4 eV and 7.6 at 5.3 eV.", "Light of 589 nm lies above the direct gap, so the index there is the real part of a complex one, which we haven't tested and which can change fast with the wavelength. The mean index rises by 0.0899 from 656 to 486 nm, for an Abbe number of 23.0, which doesn't count, since the crystal absorbs at or near those wavelengths.", "Sunlight (AM1.5G) offers 61.1 mA/cm² above the band gap of 0.68 eV, of which a film 500 nm thick on a mirror, with no reflection at its front, absorbs 39.0. With only the radiative loss of a perfect absorber with that gap, a film's efficiency would be 14.2%.", "Spin–orbit coupling, which is left out, narrows the least direct gap by 0.05 eV, and may move the onsets by as much.", "The onsets share the error of HSE06's gap. In our tests on 27 semiconductors to which it gave under 1 eV, HSE06 missed the measured gap by 0.2 eV on average.", "The remaining notes are on the crystal's structure and ground state.", "At its size, the gap in r²SCAN is typically 20 to 40% too narrow, by our tests, and can be under half the real one."]}, "run_times": {"this_property": ["HSE06 single point with band energies (8 atoms, 196 k-points, bands at 2 k-points): 48 s on 16 vCPUs (Intel Xeon).", "r²SCAN single point with independent-particle optics, 2 runs (8 atoms, 392 k-points): 13 s (1 k-point for the optics, 35 empty bands) and 4.2 min (46 empty bands, k·p interpolation between the k-points) on 4 vCPUs (Intel Xeon).", "Together these used 30 vCPU-minutes."]}}